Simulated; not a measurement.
{"formula": "Li2PbSnBr6", "space_group": "R3", "property": "spin–orbit splittings at the band edges", "method": {"name": "r²SCAN with spin–orbit coupling", "program": "dft", "known_error": "In our tests on 11 semiconductors with no atom heavier than tellurium, r²SCAN's split-off energies were typically 5% under the measured ones (in Carrier and Wei, arXiv:cond-mat/0403409), while its gaps are usually too narrow, and its spin splittings have had only one test against measurement (Sakano et al., arXiv:1205.3005)."}, "notes": ["The bands, and so the gap, were made self-consistent with spin–orbit coupling, with no atom moved.", "Coordinates of k are in the reciprocal axes of the conventional cell.", "The remaining notes are on the crystal's structure and ground state.", "Without spin–orbit coupling, the gap in r²SCAN+rVV10 of a halide of Tl or Pb is typically about 10% too narrow.", "With spin–orbit coupling a gap in r²SCAN+rVV10 is usually too narrow, so it needn't be nearer the real one than the gap without."], "structure": {"cell": {"a": 7.255, "c": 18.781}, "sites": [["Li", "3a", 0, 0, 0], ["Li", "3a", 0, 0, 0.4942], ["Pb", "3a", 0, 0, 0.1965], ["Sn", "3a", 0, 0, 0.6925], ["Br", "9b", 0.0063, 0.398, 0.7566], ["Br", "9b", 0.0093, 0.6067, 0.258]], "relaxed_in": "r²SCAN+rVV10", "starting_structure": "a calculated one from the Alexandria database"}, "values": {"r²SCAN_gap_without_the_coupling_eV": 3.43, "r²SCAN_gap_with_the_coupling_eV": 2.78, "valence_top_at": "near k = (0.11, 0.17, 0.53)", "conduction_bottom_at": "near k = (0.24, −0.14, 0.08)", "valence_spin_splitting_meV": 64, "conduction_spin_splitting_meV": 230}, "ground_state": {"method": "r²SCAN+rVV10", "program": "dft", "energy_above_hull_meV_per_atom": 28, "magnetic_order": "none"}, "notes_on_the_results": {"notes": ["Without the coupling, neither edge is a threefold level that lies clear of the other bands, so no split-off energy is given.", "Spins at the valence edge: the band's two branches lie 64 meV apart. The edge is a valley away from the k-points at which time reversal makes them meet, so it has no linear coefficient. Of such points the band comes nearest to the edge at Γ, 39 meV lower, near which its branches part by 2αk, with α of 0.20 eV Å across [0 0 1] and 0.07 along it.", "Spins at the conduction edge: the band's two branches lie 233 meV apart. The edge is a valley away from the k-points at which time reversal makes them meet, so it has no linear coefficient. Of such points the band comes nearest to the edge at the zone-boundary point k = (0, 0.5, 1), 85 meV higher, near which its branches part by 2αk, with α of 0.90 eV Å roughly along [1 0 0], 0.38 roughly along [1 3 1], and next to nothing at right angles to both."]}, "run_times": {"this_property": ["r²SCAN single point, 2 runs (10 atoms): 10 s (50 k-points) and 11 s (5×5×5 k-mesh) on 4 vCPUs (Intel Xeon).", "r²SCAN single point with band energies, 3 runs (10 atoms, 50 k-points): from 14 s (bands at 41 k-points) to 22 s (bands at 48 k-points) on 4 vCPUs (Intel Xeon), summing to 54 s.", "r²SCAN+SOC single point with band energies (10 atoms, 50 k-points, with a search for the band edges over many further k-points): 36 s on 16 vCPUs (Intel Xeon).", "Together these used 15 vCPU-minutes."]}}